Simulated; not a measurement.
{"material": "amorphous SiO₂/largely crystalline HfO₂ with an oxide layer of 75% Ra and 25% Dy", "family": "dipole layers between amorphous silica and largely crystalline hafnia", "design": {"dopant": "Ra", "codopant": "Dy", "share": 25}, "added_cations_1e14_per_cm2": {"Dy": 1.81, "Ra": 5.44}, "method": "Learned potentials made this structure. NEP89 quenched the two films, and PET-MAD relaxed them, and then, with every mass set to 25 u, melted the middle of the stack at 5000 K, held it at 3200 K for 4.5 ps, cooled it to 1400 K in 9 ps and then to 100 K, and relaxed it. r²SCAN in our DFT code at 500 eV (PAW, Γ point, dipole correction) then relaxed it for up to 12 steps, towards 0.12 eV/Å. Atoms tagged 0 stayed where the potentials put them, and those tagged 2 moved as one body. The undoped stacks' and crystalline oxides' values were calculated beforehand in our DFT code, with the same PAW files. A threshold shift is the vacuum step of a blank, which is the same stack with a layer of HfO₂, less this stack's. The learned potential is poor for open 4f shells, so it melted Y in place of Dy, and only the DFT relaxation tells the two apart. There Dy is trivalent, with its 4f electrons held in the core, so their levels are left out of the gap.", "check_against_measurements": "This method missed its check: for six elements, differences between mean shifts were 0.32 V off, where 0.25 was allowed and predicting no change gives 0.44. That supports a large change's direction, and not its size. The other quantities are unchecked. Measured with Dy alone, in other stacks: about −0.25 V from a 1 nm cap, of which an unknown share reached the interface (Van Elshocht et al., Journal of Vacuum Science and Technology B 27, 209, 2009). No measured shift was compared for Ra.", "limits": "There is no silicon channel, gate metal or fixed charge, and the layer was put at the interface by hand. The potentials have no explicit long-range electrostatics. PET-MAD's energies favour large dipoles more than r²SCAN's do, so it probably exaggerates differences between layers. The slab's free faces can set its gap. The melt's height is fixed by an assumed volume for each oxide, which the added thickness mostly repeats.", "note": "This is one small glass. Its step scatters from glass to glass by 0.6 to 1.2 V, depending on the layer, so only the mean of many is a prediction. A state's shares are as our DFT code divides it among the atoms, and another division would give other shares.", "caution": "Some of these results are doubtful; see the notes after them.", "zero_of_the_shifts": "The blank only adds HfO₂ to HfO₂, which should shift nothing, yet its vacuum step lies 0.26 ± 0.05 V from that of the stack with no layer, for an unknown cause. So the zero of these shifts is unsure by about that much, and those from the blank were mostly more negative than the measured ones.", "threshold_shift_of_all_cells_V": {"mean": -1.025, "standard_error": 0.08, "cells": 124, "mean_from_the_stack_with_no_layer": -0.768}, "r2SCAN": {"vacuum_step_hafnia_less_silica_eV": -0.833, "slab_gap_eV": 3.913, "highest_filled_state_shares": {"Si": 0.0, "O": 0.92, "Hf": 0.04, "Ra": 0.04, "Dy": 0.0}, "lowest_empty_state_shares": {"Si": 0.02, "O": 0.56, "Hf": 0.32, "Ra": 0.08, "Dy": 0.02}, "threshold_shift_V": -0.861, "largest_force_left_eV_per_angstrom": 0.091, "dopants": {"Dy": {"effective_coordination_number": 3.86, "oxygen_bond_angstrom": 2.172, "share_of_its_oxygens_on_Si": 0.5, "share_of_its_oxygens_on_Hf": 0.88}, "Ra": {"effective_coordination_number": 6.62, "oxygen_bond_angstrom": 2.833, "share_of_its_oxygens_on_Si": 0.26, "share_of_its_oxygens_on_Hf": 0.79}}, "Si_O_Si_bridges": 43, "oxygens_on_one_Si": 10, "O_O_bonds": 0}, "structure_from_the_learned_potentials": {"cell_angstrom": [10.5, 10.5, 30.0], "elements": "Si O O O O O Si O O O O O Si Si O Si O O O Si O O O Si O Si Si Si O O Si Si O Si Si Si O O O Si Si O Si O O Si O O O O O Si O Si O O O O Si O Si O Si O O O O O O O O O O O O O O O Hf Hf O O O O O Hf Hf Hf Hf O O O O O O O Hf O Hf Hf O Hf O Hf Hf O O O O O Hf O O O O O O Hf O O O Hf O O Hf Hf O Hf O O Hf O Hf Hf O Hf O O O O O O Hf Hf O Ra O O Ra Dy O O O Dy O Ra O Ra Ra Ra O", "tags": "11011111001111111000010010000111011000100000100000101010101000101110011111122212122121211121221121222221222111211212211212111112221221221112221111111111111111111", "positions_angstrom": [[10.065, 0.407, 11.345], [1.039, 8.738, 15.535], [5.498, 1.942, 7.814], [4.176, 5.502, 11.923], [8.615, 10.165, 11.68], [3.691, 7.907, 9.909], [2.532, 6.92, 9.364], [2.469, 0.814, 11.981], [8.62, 5.064, 6.714], [3.021, 6.167, 8.021], [4.849, 1.918, 12.453], [9.669, 4.972, 11.573], [5.001, 8.57, 10.598], [0.28, 4.569, 12.727], [7.01, 5.464, 11.638], [9.473, 8.711, 11.908], [5.606, 5.934, 13.904], [2.45, 4.68, 5.812], [6.457, 4.384, 8.043], [3.416, 8.642, 6.275], [3.221, 0.674, 7.454], [8.284, 5.764, 9.303], [1.993, 8.897, 7.071], [6.089, 3.212, 6.992], [8.803, 7.432, 11.256], [8.752, 9.887, 7.336], [2.376, 6.126, 6.506], [6.188, 8.374, 7.826], [5.011, 3.895, 5.988], [3.843, 1.639, 9.93], [2.696, 6.249, 12.001], [4.047, 1.025, 11.423], [9.232, 0.253, 6.037], [8.435, 5.87, 10.916], [1.15, 7.409, 16.528], [0.744, 7.982, 7.598], [3.233, 3.182, 7.807], [9.786, 8.64, 7.509], [1.11, 7.661, 9.122], [7.53, 5.58, 7.83], [8.826, 3.444, 6.616], [0.48, 1.343, 7.654], [0.002, 1.269, 6.095], [3.533, 9.895, 5.245], [2.819, 7.73, 12.56], [3.462, 3.5, 6.208], [7.404, 2.807, 6.144], [4.726, 8.61, 7.209], [8.807, 0.345, 8.656], [3.287, 2.171, 5.301], [0.069, 0.961, 12.803], [3.953, 1.818, 8.356], [9.99, 8.602, 13.422], [2.821, 0.724, 5.848], [4.751, 4.933, 16.657], [9.991, 2.781, 5.688], [10.071, 4.419, 14.146], [9.069, 2.975, 8.158], [5.672, 6.145, 12.346], [6.768, 6.92, 7.408], [9.789, 1.638, 8.715], [0.836, 6.633, 6.668], [1.506, 1.756, 12.965], [7.237, 9.408, 7.162], [5.633, 7.686, 11.8], [10.204, 1.622, 10.292], [1.173, 3.219, 12.373], [3.229, 7.18, 5.594], [1.272, 0.677, 5.334], [0.292, 9.442, 11.134], [1.551, 5.582, 12.962], [6.126, 8.629, 9.426], [2.771, 0.907, 17.166], [6.17, 5.525, 20.52], [6.159, 3.54, 18.823], [10.06, 5.343, 24.706], [2.003, 5.349, 24.745], [7.571, 3.601, 22.937], [8.686, 5.364, 15.322], [0.855, 0.093, 24.326], [5.503, 10.362, 17.143], [10.098, 3.592, 22.748], [2.005, 8.842, 24.745], [7.685, 2.073, 17.337], [4.805, 5.355, 24.687], [9.96, 10.398, 20.599], [3.436, 8.848, 23.21], [7.819, 2.474, 19.37], [6.408, 3.695, 16.757], [10.135, 6.815, 16.336], [4.806, 1.854, 24.688], [3.608, 5.402, 21.103], [10.097, 7.095, 22.749], [4.846, 7.1, 22.728], [0.612, 0.822, 19.276], [6.139, 1.703, 20.52], [8.688, 5.35, 23.233], [2.295, 6.297, 16.307], [8.688, 1.851, 23.233], [0.856, 7.095, 24.327], [7.574, 7.102, 22.937], [6.096, 0.103, 24.32], [4.805, 8.852, 24.684], [9.1, 8.644, 15.355], [0.857, 3.594, 24.328], [2.317, 0.095, 22.927], [4.845, 3.598, 22.732], [1.436, 8.269, 17.937], [7.724, 5.254, 17.07], [3.891, 7.05, 18.858], [6.098, 3.602, 24.32], [8.762, 1.564, 21.131], [5.89, 8.845, 20.277], [7.245, 5.352, 24.75], [9.024, 3.952, 19.6], [2.32, 3.598, 22.93], [10.061, 8.851, 24.705], [7.568, 10.478, 17.099], [7.452, 9.9, 15.039], [2.007, 1.844, 24.745], [8.491, 9.068, 21.169], [6.098, 7.102, 24.317], [0.459, 8.69, 20.35], [8.008, 8.491, 17.178], [4.966, 7.037, 20.668], [3.261, 5.404, 17.947], [8.112, 0.187, 19.175], [3.437, 1.847, 23.213], [7.248, 1.854, 24.755], [7.57, 0.104, 22.938], [4.857, 3.69, 20.5], [7.245, 8.854, 24.751], [3.436, 5.35, 23.213], [6.919, 10.378, 20.898], [2.317, 7.098, 22.926], [8.688, 8.853, 23.231], [3.507, 3.75, 18.96], [7.41, 3.885, 14.946], [3.805, 9.667, 14.674], [4.844, 0.101, 22.732], [10.065, 1.844, 24.701], [10.096, 0.091, 22.746], [1.918, 7.533, 19.862], [4.181, 0.666, 15.876], [2.133, 5.9, 10.534], [1.029, 3.431, 20.35], [5.279, 2.299, 15.565], [3.295, 8.48, 21.018], [7.3, 1.668, 13.479], [1.974, 9.344, 13.556], [2.117, 1.558, 14.418], [9.54, 0.009, 16.337], [4.667, 10.025, 11.223], [0.892, 10.434, 17.311], [8.052, 7.058, 14.639], [3.757, 0.256, 19.56], [3.505, 2.195, 21.114], [3.72, 4.025, 14.304], [8.513, 6.589, 19.211], [5.568, 7.731, 15.685], [1.464, 5.765, 19.082]]}, "structure_after_r2SCAN": {"cell_angstrom": [10.5, 10.5, 30.0], "elements": "Si O O O O O Si O O O O O Si Si O Si O O O Si O O O Si O Si Si Si O O Si Si O Si Si Si O O O Si Si O Si O O Si O O O O O Si O Si O O O O Si O Si O Si O O O O O O O O O O O O O O O Hf Hf O O O O O Hf Hf Hf Hf O O O O O O O Hf O Hf Hf O Hf O Hf Hf O O O O O Hf O O O O O O Hf O O O Hf O O Hf Hf O Hf O O Hf O Hf Hf O Hf O O O O O O Hf Hf O Ra O O Ra Dy O O O Dy O Ra O Ra Ra Ra O", "tags": "11011111001111111000010010000111011000100000100000101010101000101110011111122212122121211121221121222221222111211212211212111112221221221112221111111111111111111", "positions_angstrom": [[10.078, 0.372, 11.356], [1.037, 8.352, 15.529], [5.498, 1.942, 7.814], [4.188, 5.49, 11.891], [8.617, 10.138, 11.672], [3.706, 7.866, 9.885], [2.527, 6.896, 9.379], [2.43, 0.747, 11.937], [8.62, 5.064, 6.714], [3.021, 6.167, 8.021], [4.811, 1.858, 12.433], [9.708, 4.942, 11.544], [4.998, 8.538, 10.596], [0.305, 4.502, 12.718], [7.021, 5.47, 11.597], [9.468, 8.682, 11.921], [5.628, 5.866, 13.884], [2.45, 4.68, 5.812], [6.457, 4.384, 8.043], [3.416, 8.642, 6.275], [3.221, 0.674, 7.454], [8.302, 5.746, 9.288], [1.993, 8.897, 7.071], [6.089, 3.212, 6.992], [8.833, 7.407, 11.227], [8.752, 9.887, 7.336], [2.376, 6.126, 6.506], [6.188, 8.374, 7.826], [5.011, 3.895, 5.988], [3.832, 1.629, 9.918], [2.697, 6.199, 11.991], [4.001, 0.975, 11.406], [9.232, 0.253, 6.037], [8.461, 5.844, 10.911], [1.162, 7.029, 16.52], [0.744, 7.982, 7.598], [3.233, 3.182, 7.807], [9.786, 8.64, 7.509], [1.117, 7.656, 9.118], [7.53, 5.58, 7.83], [8.826, 3.444, 6.616], [0.48, 1.343, 7.654], [0.002, 1.269, 6.095], [3.533, 9.895, 5.245], [2.754, 7.706, 12.48], [3.462, 3.5, 6.208], [7.404, 2.807, 6.144], [4.726, 8.61, 7.209], [8.807, 0.345, 8.656], [3.287, 2.171, 5.301], [0.046, 0.934, 12.816], [3.953, 1.818, 8.356], [9.928, 8.538, 13.446], [2.821, 0.724, 5.848], [4.754, 4.605, 16.719], [9.991, 2.781, 5.688], [10.063, 4.308, 14.11], [9.069, 2.975, 8.158], [5.68, 6.127, 12.336], [6.768, 6.92, 7.408], [9.789, 1.638, 8.715], [0.836, 6.633, 6.668], [1.509, 1.683, 12.966], [7.237, 9.408, 7.162], [5.638, 7.668, 11.791], [10.214, 1.585, 10.288], [1.211, 3.157, 12.365], [3.229, 7.18, 5.594], [1.272, 0.677, 5.334], [0.303, 9.404, 11.167], [1.579, 5.511, 12.968], [6.126, 8.618, 9.418], [2.714, 0.594, 17.219], [6.083, 5.076, 20.614], [6.099, 3.116, 18.884], [9.993, 4.871, 24.787], [1.936, 4.877, 24.826], [7.504, 3.129, 23.018], [8.662, 5.082, 15.391], [0.788, -0.379, 24.407], [5.47, 10.052, 17.186], [10.03, 3.12, 22.83], [1.937, 8.37, 24.826], [7.69, 1.729, 17.411], [4.738, 4.883, 24.768], [9.884, 9.938, 20.665], [3.368, 8.376, 23.292], [7.757, 2.075, 19.455], [6.409, 3.368, 16.827], [10.125, 6.478, 16.434], [4.739, 1.382, 24.77], [3.522, 4.94, 21.191], [10.03, 6.623, 22.83], [4.779, 6.628, 22.81], [0.648, 0.348, 19.448], [6.084, 1.276, 20.606], [8.621, 4.878, 23.314], [2.274, 5.881, 16.301], [8.62, 1.379, 23.314], [0.788, 6.623, 24.409], [7.506, 6.63, 23.019], [6.029, -0.369, 24.402], [4.738, 8.38, 24.766], [9.082, 8.347, 15.41], [0.79, 3.122, 24.409], [2.25, -0.377, 23.008], [4.778, 3.126, 22.813], [1.558, 7.879, 17.918], [7.671, 4.954, 17.13], [3.874, 6.567, 18.909], [6.03, 3.13, 24.401], [8.691, 1.088, 21.221], [5.816, 8.396, 20.368], [7.178, 4.88, 24.831], [8.948, 3.534, 19.726], [2.252, 3.126, 23.011], [9.993, 8.379, 24.786], [7.546, 10.144, 17.144], [7.505, 9.655, 15.104], [1.94, 1.372, 24.826], [8.412, 8.617, 21.256], [6.03, 6.63, 24.398], [0.272, 8.165, 20.235], [7.938, 8.155, 17.209], [4.888, 6.585, 20.741], [3.212, 4.97, 17.963], [8.067, -0.227, 19.253], [3.369, 1.375, 23.294], [7.18, 1.382, 24.836], [7.502, -0.368, 23.02], [4.778, 3.245, 20.559], [7.178, 8.382, 24.832], [3.368, 4.878, 23.294], [6.856, 9.941, 20.967], [2.25, 6.626, 23.007], [8.62, 8.381, 23.312], [3.458, 3.334, 19.002], [7.412, 3.582, 15.001], [3.749, 9.447, 14.734], [4.777, -0.371, 22.813], [9.998, 1.372, 24.782], [10.028, -0.381, 22.827], [1.848, 7.111, 19.843], [4.151, 0.411, 15.959], [2.129, 5.848, 10.516], [1.009, 3.022, 20.438], [5.262, 2.022, 15.62], [3.183, 8.011, 21.085], [7.196, 1.372, 13.571], [1.933, 9.226, 13.64], [2.146, 1.442, 14.398], [9.576, -0.39, 16.512], [4.642, 9.996, 11.174], [0.92, 10.008, 17.464], [8.063, 6.763, 14.687], [3.71, -0.17, 19.642], [3.435, 1.75, 21.205], [3.822, 3.868, 14.238], [8.52, 6.214, 19.275], [5.532, 7.363, 15.944], [1.398, 5.362, 19.077]]}, "notes_on_the_results": {"known_limit": "Where our DFT code holds a lanthanide's 4f shell in the core, it uses pslibrary's PAW files with an added f projector. That projector was set by agreement with VASP, so a repeat in VASP isn't wholly independent. "}, "run_times": ["melt and quench of 2 cells with the learned potential PET-MAD, 64 runs (161 atoms): 2,037 to 5,938 s each on 4 vCPUs (AMD EPYC, Intel Xeon).", "r²SCAN relaxation in our DFT code, 127 runs (161 atoms): 320 to 2,757 s each on 16 vCPUs (AMD EPYC, Intel Xeon).", "HSE06 single point in our DFT code, 4 runs (161 atoms): 553 to 1,303 s each on 16 vCPUs (AMD EPYC, Intel Xeon)."]}